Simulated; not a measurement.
{"formula": "Sc3Zr3TaN8", "space_group": "R-3m", "property": "Bader charges", "method": {"name": "r²SCAN, with Bader's analysis of the density", "program": "our DFT code", "known_error": "In our tests on over 100 crystals, our DFT code's and VASP's mean charges of an element differed by 0.01 e in the median, and by about 0.3 e at most, in perchlorates, where our DFT code's match a calculation with all the electrons."}, "notes": ["Sites are numbered by element in the order of the structure's list, and are given only where an element's atoms differ by 0.05 e or more.", "A Bader charge is not an oxidation state: in a salt it's usually smaller, and in an alloy it also counts how the atoms share the space.", "Our own script averages the atoms' charges, and gives any maximum of the density on a bond between two like atoms of a non-metal or metalloid to those atoms.", "Electrons between the atoms, as in an electride, count as an atom's unless the density has a maximum there.", "The values leave out spin–orbit coupling."], "structure": {"cell": {"a": 6.381, "c": 15.607}, "sites": [["Sc", "9d", 0.5, 0, 0.5], ["Zr", "9e", 0.5, 0, 0], ["Ta", "3a", 0, 0, 0], ["N", "6c", 0, 0, 0.2497], ["N", "18h", 0.1563, 0.8437, 0.077]], "relaxed_in": "r²SCAN", "starting_structure": "a calculated one from the Alexandria database"}, "values": {"mean_charges_e": {"Sc": 1.85, "Zr": 2.2, "Ta": 2.51, "N": -1.83}, "charges_of_unlike_sites_e": {"N1": -1.93, "N2": -1.8}, "mean_basin_volumes_Å3": {"Sc": 9.0, "Zr": 11.1, "Ta": 9.5, "N": 14.2}}, "ground_state": {"method": "r²SCAN", "program": "our DFT code", "energy_above_hull_meV_per_atom": 34, "magnetic_order": "none"}, "run_times": {"this_property": ["Our DFT code, r²SCAN single point with Bader charges (15 atoms, 8×8×8 k-mesh): 37 s on 4 vCPUs (AMD EPYC)."]}}